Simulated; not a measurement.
{"formula": "Ti2Ge3", "space_group": "Cmce", "property": "Bader charges", "method": {"name": "r²SCAN, with Bader's analysis of the density", "program": "our DFT code", "known_error": "In our tests on over 100 crystals, our DFT code's and VASP's mean charges of an element differed by 0.01 e in the median, and by about 0.3 e at most, in perchlorates, where our DFT code's match a calculation with all the electrons."}, "notes": ["Sites are numbered by element in the order of the structure's list, and are given only where an element's atoms differ by 0.05 e or more.", "A Bader charge is not an oxidation state: in a salt it's usually smaller, and in an alloy it also counts how the atoms share the space.", "Our own script averages the atoms' charges, and gives any maximum of the density on a bond between two like atoms of a non-metal or metalloid to those atoms.", "Electrons between the atoms, as in an electride, count as an atom's unless the density has a maximum there."], "structure": {"cell": {"a": 5.503, "b": 18.585, "c": 6.561}, "sites": [["Ti", "8e", 0.25, 0.1676, 0.25], ["Ti", "8f", 0, 0.0783, 0.5644], ["Ge", "8e", 0.25, 0.0255, 0.25], ["Ge", "8f", 0, 0.1224, 0.9326], ["Ge", "8f", 0, 0.2239, 0.5723]], "relaxed_in": "r²SCAN", "starting_structure": "a calculated one from the Open Quantum Materials Database"}, "values": {"mean_charges_e": {"Ti": 1.14, "Ge": -0.76}, "charges_of_unlike_sites_e": {"Ti1": 1.07, "Ti2": 1.21, "Ge1": -0.8, "Ge2": -0.73, "Ge3": -0.76}, "mean_basin_volumes_Å3": {"Ti": 10.9, "Ge": 20.7}}, "ground_state": {"method": "r²SCAN", "program": "our DFT code", "energy_above_hull_meV_per_atom": 124, "magnetic_order": "none"}, "run_times": {"this_property": ["Our DFT code, r²SCAN single point with Bader charges (20 atoms, 270 k-points): 25 s on 16 vCPUs (AMD EPYC)."]}}